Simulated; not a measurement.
{"material": "amorphous Al₅₉Sc₃₄Hf₇ oxide", "nominal_atomic_percent": {"Al": 23.27, "Hf": 2.76, "O": 60.55, "Sc": 13.41}, "how_its_cells_were_made": "The learned potential PET-MAD-S 1.6 cooled 6 melts of about 100 atoms (starting temperature 3100 to 3600 K) at 68 to 220 K/ps, with its pressure corrected to DFT's, to 45% of their starting temperature, and then to 300 K in a few ps. VASP, in r²SCAN+rVV10 without spin, then relaxed each glass's atoms and volume at 0 K. Springs kept the hot anions from pairing. So fast a quench leaves more disorder than a real glass has, and the composition may really crystallise or unmix.", "cells": 6, "density": {"method": "The volume that VASP's r²SCAN+rVV10 gave after the learned potential's quench.", "known_error": "It was 4% from the measured density (root mean square) in 45 oxide glasses and dense films.", "g_per_cm3": 3.98}, "thermal_conductivity": {"method": "Calculated by the harmonic theory of Allen and Feldman, in r²SCAN+rVV10 without spin, by our plane-wave PAW DFT code. That relaxed each cell's atoms again at its volume, to 0.003 eV/Å, and found its force constants by perturbation theory, at 500 eV and Γ. They were interpolated to 4×4×4 wavevectors, with the long-ranged forces of the Born charges. A mode's diffusivity sums its couplings to the others by the heat flux, and we gave that sum's delta function a Gaussian's standard deviation of 1.3 to 1.4 meV, which is four spacings of the lower half of the modes. The modes have Bose–Einstein statistics, and the structure is frozen at every temperature. Anharmonicity, the long free paths of sound waves, any electrons' heat and a film's interfaces are left out.", "known_error": "It usually reads low, and it failed its check on films. For about 55 bulk oxide glasses at room temperature, it gave a median 0.8 of the measured value, and 0.65 to 1.1 for eight in ten. About a quarter of those were measured as diffusivities, which we multiplied by our own heat capacities. For 19 oxide and nitride films the median was 0.8 too, but that range was 0.5 to 1.6, and it predicted the changes between one laboratory's films no better than assuming none. In–Zn and In–Ga–Zn oxides read 0.45 to 0.75, and no oxide of Hf or Zr could be checked. Other temperatures are nearly unchecked, and the cold values can be much lower still, as Si₃N₄'s was at 100 K.", "numerical_tests": "In tests on three to fourteen oxide cells each, other k-points, a higher cutoff or HSE06 moved the value at 300 K by under 2%. Twice the atoms moved Al₂O₃'s by 2%, and SiO₂'s by −1 ± 8%. VASP's force constants, with our own sum, agreed within 3% in two cells.", "at_300_k_w_per_m_k": 1.27, "its_standard_error_over_the_cells": 0.03, "by_cell_at_300_k_w_per_m_k": {"1": 1.22, "2": 1.34, "3": 1.34, "4": 1.15, "5": 1.28, "6": 1.27}, "thermal_diffusivity_at_300_k_mm2_per_s": 0.499, "by_temperature_w_per_m_k": {"100 K": 0.507, "150 K": 0.789, "200 K": 1.0, "250 K": 1.16, "300 K": 1.27, "400 K": 1.41, "500 K": 1.49, "600 K": 1.54}}, "minimum_thermal_conductivity": {"method": "Cahill and Pohl's formula, for comparison, with the speeds of sound from Voigt's averages of VASP's r²SCAN+rVV10 elastic constants. For those a learned potential proposed how the ions follow a strain.", "known_error": "For about 75 oxides and nitrides, the value at 300 K was a median 1.0 times the measured one, and 0.7 to 1.6 for eight in ten. Such cells' Young's moduli average about a fifth under the measured ones, so the speeds are probably a tenth low.", "longitudinal_and_transverse_speeds_km_per_s": [6.95, 3.74], "at_300_k_w_per_m_k": 1.3, "at_high_temperature_w_per_m_k": 1.6}, "thermodynamics": {"method": "Our harmonic sums over the same r²SCAN+rVV10 modes of our DFT code, at constant volume.", "known_error": "They weren't checked against measurements. They leave out anharmonicity, expansion, the glass transition and the configurational entropy.", "heat_capacity_j_per_g_k": {"100 K": 0.203, "150 K": 0.346, "200 K": 0.467, "250 K": 0.563, "300 K": 0.637, "400 K": 0.734, "500 K": 0.792, "600 K": 0.828}, "vibrational_entropy_at_300_k_j_per_k_and_mole_of_atoms": 15.2, "zero_point_energy_mev_per_atom": 81.9}, "vibrations": {"method": "Our sums over the same harmonic r²SCAN+rVV10 modes and Allen–Feldman diffusivities of our DFT code, with the cells pooled. A participation ratio is 1 where all atoms share a mode's energy equally.", "known_error": "They weren't checked against measurements. In four cells of various glasses, VASP's wavenumbers agreed within about 5 cm⁻¹ (root mean square). So small a cell describes the lowest band poorly, and overstates a localised mode's participation ratio.", "columns": ["per cent of the modes", "their mean diffusivity in mm²/s", "per cent of the conductivity at 300 K", "their mean participation ratio at Γ", "per cent of the infrared intensity at Γ, by the Born charges of every cell"], "by_wavenumber_per_cm": {"0 to 50": [0.5, 2.22, 2.9, 0.2, 0.0], "50 to 100": [3.2, 0.769, 7.1, 0.23, 0.6], "100 to 150": [5.6, 0.635, 10.1, 0.31, 1.3], "150 to 200": [7.1, 0.594, 11.5, 0.41, 2.3], "200 to 250": [7.9, 0.571, 12.0, 0.45, 3.9], "250 to 300": [7.8, 0.547, 10.8, 0.47, 5.0], "300 to 350": [8.0, 0.522, 10.0, 0.49, 7.4], "350 to 400": [7.8, 0.495, 8.6, 0.48, 8.2], "400 to 450": [7.3, 0.445, 6.8, 0.47, 11.1], "450 to 500": [6.9, 0.405, 5.4, 0.45, 8.9], "500 to 550": [6.3, 0.365, 4.1, 0.42, 8.7], "550 to 600": [5.5, 0.336, 3.0, 0.39, 8.4], "600 to 650": [4.9, 0.307, 2.2, 0.35, 7.8], "650 to 700": [4.6, 0.288, 1.7, 0.31, 6.5], "700 to 750": [4.6, 0.257, 1.4, 0.28, 5.9], "750 to 800": [4.2, 0.258, 1.1, 0.23, 4.8], "800 to 850": [3.3, 0.254, 0.8, 0.19, 4.1], "850 to 900": [2.7, 0.251, 0.5, 0.15, 3.1], "900 to 950": [1.4, 0.203, 0.2, 0.08, 1.3], "950 to 1000": [0.5, 0.085, 0.0, 0.04, 0.7]}}, "dielectric_response": {"method": "Perturbation theory in r²SCAN+rVV10 by our DFT code, on a shifted 2×2×2 mesh, with the ions' part from the harmonic modes at Γ. One soft mode can dominate that part in a cell, so these are medians over every cell.", "known_error": "These weren't themselves checked against measurements. In 356 oxide cells both constants were a median 2% above those of a method in VASP, whose static constant erred by about 25% against measured oxides. That one was 1.6 to 1.8 times too high for five of nine films with much La or Zr, and only 0.4 to 0.6 of the four highest measured constants, those of Nb₂O₅, SrTa₂O₆, LaLuO₃ and a bismuth borate.", "electronic_dielectric_constant": 3.48, "static_dielectric_constant": 13.1, "mean_born_charges_e": {"Al": 2.85, "Hf": 4.73, "O": -2.1, "Sc": 3.58}}, "notes_on_the_results": {"remarks": ["1 of the 6 melts showed Bragg peaks at first, and ended amorphous only when cooled again, faster."]}, "run_times": ["r²SCAN+rVV10 relaxation, perturbation theory with a field and Allen–Feldman sums in our DFT code, 6 runs (99 to 104 atoms): 349 to 515 s each on 16 vCPUs (AMD EPYC)."]}